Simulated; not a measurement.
{"formula": "C12H8Br2CuN2O5", "space_group": "P-1", "property": "magnetic ground state among collinear orders", "method": {"name": "r²SCAN+rVV10", "program": "dft", "known_error": "On insulators without a U in our tests, it told rightly whether a magnet has a net moment or is an antiferromagnet in 124 of 135, missed measured ordered moments by 0.4 μB on average, and gave an order to 9 of 22 that really have none. Its competing phases and elements may have used any of our builds. Put on one zero, their energies agreed within 0.13 meV per atom in nine of ten, but about one magnetic run in fifty ended in another state."}, "notes": ["The moments are spins alone, and a site's is that within a sphere whose radius is about 0.4 of its atom's shortest bond.", "A label such as N1 counts that element's sites, in the structure's order.", "r²SCAN binds monovalent Cu in oxides too weakly against divalent Cu and the metal, by about 0.1 eV for each Cu atom in our test against measurement. So it makes Cu₂O unstable against CuO and Cu, though the real one is stable.", "Without a U, the gap in r²SCAN+rVV10 of a compound with moments on an open d shell can be several times too narrow."], "caution": "Some of these results are doubtful; see the notes after them.", "structure": {"cell": {"a": 6.765, "b": 8.934, "c": 11.436, "alpha": 87.28, "beta": 84.48, "gamma": 76}, "sites": [["N", "2i", 0.1168, 0.3037, 0.3347], ["N", "2i", 0.2585, 0.0631, 0.1259], ["H", "2i", 0.1068, 0.7938, 0.4079], ["H", "2i", 0.1521, 0.4727, 0.8981], ["H", "2i", 0.1506, 0.3254, 0.668], ["H", "2i", 0.2675, 0.5385, 0.7855], ["H", "2i", 0.2479, 0.8871, 0.874], ["H", "2i", 0.3761, 0.6522, 0.0007], ["H", "2i", 0.3877, 0.4317, 0.5227], ["H", "2i", 0.4448, 0.6929, 0.207], ["Cu", "2i", 0.133, 0.2984, 0.1616], ["C", "2i", -0.0055, 0.2459, 0.4123], ["C", "2i", -0.0026, 0.2545, 0.533], ["C", "2i", 0.1409, 0.3219, 0.574], ["C", "2i", 0.1668, 0.185, 0.9386], ["C", "2i", 0.232, 0.0409, 0.0128], ["C", "2i", 0.255, 0.3708, 0.3749], ["C", "2i", 0.2728, 0.8962, 0.9651], ["C", "2i", 0.2728, 0.3799, 0.4935], ["C", "2i", 0.3367, 0.9385, 0.1893], ["C", "2i", 0.3447, 0.7671, 0.0353], ["C", "2i", 0.3809, 0.7886, 0.1497], ["C", "2i", 0.3918, 0.4295, 0.2812], ["O", "2i", 0.1531, 0.5647, 0.8476], ["O", "2i", 0.1451, 0.3125, 0.9929], ["O", "2i", 0.1455, 0.1761, 0.8342], ["O", "2i", 0.3605, 0.4127, 0.176], ["O", "2i", 0.4745, 0.5104, 0.6862], ["Br", "2i", 0.1761, 0.8662, 0.6466], ["Br", "2i", 0.4069, 0.9626, 0.343]], "relaxed_in": "r²SCAN+rVV10", "starting_structure": "a measured one from the Crystallography Open Database"}, "values": {"magnetic_order": "antiferromagnetic", "kind_of_order_is_decided_in_this_method": false, "net_moment_μB_per_formula_unit": 0.0, "site_moments_μB": {"N1": [0.05, -0.05], "Cu": [0.68, -0.68], "O2": [0.07, -0.07]}, "list_of_orders": [{"order": "the ground state's order (spins opposed in all of the Cu–Cu pairs at 5.17 Å, none at 6.76 Å, all at 7.23 Å and all at 8.54 Å)", "energy_meV_per_magnetic_atom": -0.4}, {"order": "spins opposed in all of the Cu–Cu pairs at 5.17 Å, none at 6.76 Å, none at 7.23 Å and all at 8.54 Å", "energy_meV_per_magnetic_atom": -0.4}, {"order": "spins opposed in all of the Cu–Cu pairs at 5.17 Å, none at 6.76 Å, none at 7.23 Å and none at 8.54 Å", "energy_meV_per_magnetic_atom": -0.3}, {"order": "spins opposed in all of the Cu–Cu pairs at 5.17 Å, all at 6.76 Å, all at 7.23 Å and none at 8.54 Å", "energy_meV_per_magnetic_atom": -0.3}, {"order": "parallel spins", "energy_meV_per_magnetic_atom": 0}]}, "ground_state": {"method": "r²SCAN+rVV10", "program": "dft", "energy_above_hull_meV_per_atom": 265}, "notes_on_the_results": {"notes": ["By their coarse meshes of k-points, the list's energies can be several meV off.", "The lowest orders that were compared lie within 1 meV per magnetic atom of each other, so in this method the crystal would order only below about 10 K, if at all, unless other pairs of spins couple more strongly.", "Its volume ends 5% smaller than in the measured structure from which it began. The calculation leaves out thermal and zero-point expansion.", "The magnetic order is undecided, since the lowest states are too close to rank with confidence. One of them has a net moment of 1.0 μB per formula unit, and the values are for another. Spins are opposed in all of the Cu–Cu pairs at 5.17 Å and in none at 6.76 Å. The spins form alternating (001) layers, 3.7 to 7.7 Å apart.", "This is the lowest state found from 17 collinear starts. The list's distances and energies, per Cu, are from rougher runs with fewer k-points, on the structure relaxed from parallel spins. With the full k-points, and relaxed only where that promised a gain, this state lies 0.4 meV per Cu below parallel spins. Relaxing this order promised next to no gain, so its structure is the one to which the parallel start relaxed. The gap depends on the order: in r²SCAN+rVV10 and on the same k-points, another state, with a net moment of 1.0 μB per formula unit, has a gap that is 0.06 eV narrower. The list leaves out further states, from −0.3 up."]}}